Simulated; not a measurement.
{"formula": "Sc3PSe2", "space_group": "Immm", "property": "orbital make-up of the electronic states", "method": {"name": "r²SCAN, with Löwdin's projections of the states", "program": "our DFT code", "known_error": "In our tests on 61 crystals, our DFT code and VASP agreed within 0.05 eV on a centre and 1 point on a share nine times in ten, but another choice of orbitals often changes a share by 10 to 60% of itself, and typically moves a centre by 0.1 eV, or by 0.3 for an early metal's d and 0.7 for a metal's p."}, "notes": ["Our DFT code projects the states on free atoms' orbitals, made orthogonal by Löwdin's method, and our own script averages over energy, so counts and shares are approximate.", "A shell's centre is the mean energy of the middle 80% of its filled states, over all its element's atoms, and its marks are the means around their 10% and 90% points. Its count includes its share of the bonds, so a formally empty shell has one too.", "Energies are from the Fermi level, and states are counted down to −17 eV. A shell may have gaps between its marks, so its centre is a mean and needn't be a level. Weight in a distant band can pull a mark far out, and the centre too.", "Densities of states are of both spins, and are converged to about 5%, except beside narrow peaks and in dips. Those at the Fermi level are averaged over about 0.1 eV, so beside a steep edge they take in its tail.", "The rest of the states lies in shells that aren't named, such as most elements' outer s, or in no orbital, as between the atoms. Most metals' empty p shells aren't projected on, so their neighbours' counts and shares take in part of that weight.", "The d shell of Sc is wide enough to take in part of the neighbours' states, so its weight in the filled states and at the Fermi level can be too high.", "These states are calculated without spin–orbit coupling, which would split Se 4p."], "structure": {"cell": {"a": 3.813, "b": 5.375, "c": 11.638}, "sites": [["Sc", "2a", 0, 0, 0], ["Sc", "4i", 0, 0, 0.3512], ["P", "2d", 0.5, 0, 0.5], ["Se", "4j", 0.5, 0, 0.1708]], "relaxed_in": "r²SCAN", "starting_structure": "a calculated one from the Alexandria database"}, "values": {"filled_shells": {"Sc 3d": {"electrons_per_atom": 1.9, "centre_eV": -3.31, "lower_mark_eV": null, "upper_mark_eV": -0.3}, "P 3p": {"electrons_per_atom": 4.1, "centre_eV": -3.69, "lower_mark_eV": -5.5, "upper_mark_eV": -2.9}, "Se 4p": {"electrons_per_atom": 4.8, "centre_eV": -4.94, "lower_mark_eV": -6.2, "upper_mark_eV": -3.5}}, "states_at_the_fermi_level_per_eV_per_atom": 0.43, "mean_states_per_eV_per_atom_in_ranges_from_the_fermi_level": {"−1.5 to 0 eV": 0.22, "−0.3 to 0 eV": 0.41, "0 to 0.3 eV": 0.49, "0 to 1.5 eV": 0.9}, "shares_at_the_fermi_level_percent": {"Sc 3d": 87, "Se 4p": 4, "P 3p": 2, "the rest": 6}, "states_at_the_fermi_level_per_eV_per_atom_of_its_element": {"Sc 3d": 0.75, "P 3p": 0.047, "Se 4p": 0.058}}, "ground_state": {"method": "r²SCAN", "program": "our DFT code", "energy_above_hull_meV_per_atom": 10, "magnetic_order": "none"}, "notes_on_the_results": {"notes": ["Part of Sc 3d lies far down, among the s bands, which pull its lower mark down to −8.6 eV, so that isn't given as a value.", "Within 1.5 eV of the Fermi level the density of states, per eV and atom and averaged over about 0.1 eV, is highest (1.61) at the upper end of that range. Within 1.5 eV of the Fermi level it is lowest (0.032) at the lower end of that range.", "The remaining notes are on the crystal's structure and ground state.", "Another structure of this formula, one from Alexandria in space group C2/m, lies 9 meV per atom below the crystal."]}, "run_times": {"this_property": ["Our DFT code, r²SCAN single point with density of states (6 atoms, 10×10×10 k-mesh, 18×18×18 k-mesh for the density of states): 24 s on 16 vCPUs (AMD EPYC)."]}}